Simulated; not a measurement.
{"material": "amorphous SiO₂/largely crystalline HfO₂ with an oxide layer of 50% Be and 50% V", "family": "dipole layers between amorphous silica and largely crystalline hafnia", "design": {"dopant": "V", "codopant": "Be", "share": 50}, "added_cations_1e14_per_cm2": {"Be": 3.63, "V": 3.63}, "method": "Learned potentials made this structure. NEP89 quenched the two films, and PET-MAD relaxed them, and then, with every mass set to 25 u, melted the middle of the stack at 5000 K, held it at 3200 K for 4.5 ps, cooled it to 1400 K in 9 ps and then to 100 K, and relaxed it. r²SCAN at 500 eV (PAW, Γ point, dipole correction) then relaxed it for up to 12 steps, towards 0.12 eV/Å. Atoms tagged 0 stayed where the potentials put them, and those tagged 2 moved as one body. The undoped stacks' and crystalline oxides' values were calculated beforehand in the DFT code, with the same PAW files. A threshold shift is the vacuum step of a blank, which is the same stack with a layer of HfO₂, less this stack's.", "check_against_measurements": "This method missed its check: for six elements, differences between mean shifts were 0.32 V off, where 0.25 was allowed and predicting no change gives 0.44. That supports a large change's direction, and not its size. The other quantities are unchecked. No measured shift was compared for Be. No measured shift was compared for V.", "limits": "There is no silicon channel, gate metal or fixed charge, and the layer was put at the interface by hand. The potentials have no explicit long-range electrostatics. PET-MAD's energies favour large dipoles more than r²SCAN's do, so it probably exaggerates differences between layers. The slab's free faces can set its gap. The melt's height is fixed by an assumed volume for each oxide, which the added thickness mostly repeats.", "note": "This is one small glass. Its step scatters from glass to glass by 0.6 to 1.2 V, depending on the layer, so only the mean of many is a prediction. A state's shares are as the DFT code divides it among the atoms, and another division would give other shares.", "zero_of_the_shifts": "The blank only adds HfO₂ to HfO₂, which should shift nothing, yet its vacuum step lies 0.26 ± 0.05 V from that of the stack with no layer, for an unknown cause. So the zero of these shifts is unsure by about that much, and those from the blank were mostly more negative than the measured ones.", "threshold_shift_of_all_cells_V": {"mean": 0.004, "standard_error": 0.084, "cells": 123, "mean_from_the_stack_with_no_layer": 0.261}, "r2SCAN": {"vacuum_step_hafnia_less_silica_eV": -1.873, "slab_gap_eV": 1.757, "highest_filled_state_shares": {"O": 0.94, "Si": 0.0, "Hf": 0.05, "Be": 0.0, "V": 0.01}, "lowest_empty_state_shares": {"O": 0.23, "Si": 0.0, "Hf": 0.02, "Be": 0.01, "V": 0.73}, "threshold_shift_V": 0.255, "largest_force_left_eV_per_angstrom": 0.118, "dopants": {"Be": {"effective_coordination_number": 3.2, "oxygen_bond_angstrom": 1.601, "share_of_its_oxygens_on_Si": 0.36, "share_of_its_oxygens_on_Hf": 0.45}, "V": {"effective_coordination_number": 3.92, "oxygen_bond_angstrom": 1.72, "share_of_its_oxygens_on_Si": 0.12, "share_of_its_oxygens_on_Hf": 0.65}}, "Si_O_Si_bridges": 45, "oxygens_on_one_Si": 6, "O_O_bonds": 0}, "structure_from_the_learned_potentials": {"cell_angstrom": [10.5, 10.5, 29.0], "elements": "O O O O Si O Si O O O O O Si O O Si Si Si O Si Si O O O Si O Si O O Si O O O Si O O O O O Si Si O O Si O O O O O Si Si O O O O O O Si Si O Si O O O Si Si O O Si O O Si O O Hf Hf O O O O O O O O O Hf Hf O Hf O Hf Hf Hf Hf O O Hf O Hf O O O O O O O O Hf Hf O Hf Hf Hf O O O Hf O O O O O O Hf O Hf O O O O O O Hf Hf O O O Hf O O O O Hf Hf O Be V O O O Be O O O Be V O O O V O V O Be O O", "tags": "1011000011011110101110010000111011011111000100010111010000001110010100101121121211222112121112222122121112122222112222212112111112122121111222121111111111111111111111", "positions_angstrom": [[3.072, 8.129, 10.652], [8.443, 6.073, 7.909], [6.092, 4.099, 11.936], [5.548, 0.064, 12.234], [9.724, 2.888, 8.39], [2.887, 0.908, 8.094], [4.263, 3.494, 7.062], [10.034, 6.24, 5.899], [0.774, 9.17, 10.202], [1.442, 9.825, 12.549], [4.219, 4.968, 6.395], [9.941, 6.423, 10.362], [3.421, 1.849, 9.335], [4.487, 5.845, 10.67], [0.921, 4.416, 11.736], [7.697, 0.242, 5.92], [0.518, 0.708, 12.893], [8.454, 5.959, 6.276], [7.217, 1.412, 10.889], [2.004, 3.168, 11.698], [4.667, 4.858, 11.953], [3.634, 6.554, 8.257], [2.22, 6.694, 6.093], [9.737, 0.764, 11.875], [1.938, 1.7, 7.008], [7.77, 4.581, 5.685], [6.352, 8.117, 6.179], [4.83, 7.526, 6.035], [7.757, 5.164, 10.353], [5.959, 0.43, 10.725], [8.701, 3.196, 11.795], [3.028, 2.708, 6.306], [8.906, 8.838, 9.102], [8.98, 5.562, 9.369], [8.655, 2.882, 7.203], [9.35, 1.856, 9.557], [4.597, 5.776, 13.273], [3.474, 3.754, 12.078], [2.218, 2.302, 10.332], [8.769, 1.778, 11.053], [7.491, 9.409, 8.563], [9.236, 10.458, 5.476], [0.541, 7.594, 7.994], [1.659, 8.601, 11.433], [6.641, 9.567, 5.447], [3.904, 3.24, 8.655], [10.012, 4.357, 9.025], [6.51, 9.725, 9.813], [6.643, 8.289, 7.762], [3.347, 6.671, 9.859], [7.691, 4.482, 11.862], [1.869, 5.556, 16.566], [7.672, 0.173, 7.554], [1.13, 7.187, 12.068], [0.144, 10.117, 7.761], [0.609, 8.67, 5.592], [5.844, 3.1, 6.891], [0.024, 8.908, 8.842], [0.727, 7.261, 6.393], [7.322, 1.73, 5.368], [0.815, 5.914, 11.077], [1.456, 2.041, 12.732], [1.966, 5.851, 9.954], [1.306, 0.767, 5.836], [0.179, 10.134, 6.131], [4.406, 6.66, 14.57], [0.671, 2.4, 7.809], [8.196, 5.236, 13.171], [3.73, 6.478, 6.66], [7.495, 7.1, 5.633], [4.658, 1.121, 10.054], [7.357, 3.101, 6.274], [7.63, 8.56, 19.32], [3.218, 7.729, 14.242], [7.471, 7.09, 23.204], [1.26, 3.761, 19.47], [10.317, 8.801, 19.957], [8.619, 1.841, 23.632], [8.145, 8.392, 13.654], [8.945, 3.592, 21.819], [0.24, 10.028, 17.766], [5.504, 6.948, 17.816], [3.369, 5.337, 23.63], [0.971, 3.588, 21.626], [0.932, 8.84, 23.585], [1.28, 0.058, 19.488], [6.863, 3.431, 16.08], [8.62, 8.839, 23.632], [6.606, 3.562, 19.496], [6.22, 3.593, 21.62], [5.405, 0.749, 14.048], [3.885, 1.879, 18.464], [1.257, 7.054, 19.568], [7.472, 3.59, 23.206], [3.375, 8.844, 23.629], [6.179, 8.842, 23.574], [4.811, 8.843, 22.099], [3.966, 9.035, 16.34], [10.063, 8.841, 22.11], [3.374, 1.841, 23.628], [2.777, 0.204, 18.061], [3.69, 3.59, 21.811], [7.623, 1.776, 19.782], [10.444, 6.997, 17.889], [2.381, 8.921, 19.853], [3.695, 7.091, 21.819], [1.382, 9.633, 15.619], [4.81, 1.842, 22.099], [7.474, 0.089, 23.206], [0.93, 1.842, 23.587], [10.062, 1.842, 22.111], [2.224, 3.589, 23.209], [6.64, 10.464, 19.525], [6.692, 10.183, 15.051], [8.944, 7.094, 21.814], [6.174, 5.341, 23.576], [2.224, 7.09, 23.21], [6.221, 7.089, 21.618], [0.973, 7.093, 21.625], [5.048, 5.256, 19.83], [3.694, 0.093, 21.812], [0.011, 5.375, 20.088], [5.064, 1.964, 20.036], [2.229, 0.09, 23.211], [2.439, 5.372, 19.633], [6.493, 6.837, 19.557], [8.602, 3.142, 14.964], [10.215, 1.799, 19.573], [2.25, 1.896, 19.793], [0.927, 5.345, 23.578], [5.493, 3.325, 17.765], [8.617, 5.343, 23.629], [4.808, 5.34, 22.101], [3.742, 5.45, 17.971], [6.178, 1.843, 23.573], [2.861, 7.255, 18.146], [7.627, 5.276, 19.435], [9.272, 8.695, 18.122], [5.167, 8.81, 19.972], [8.947, 0.09, 21.82], [0.973, 0.09, 21.63], [6.222, 0.09, 21.619], [3.882, 8.988, 18.402], [10.058, 5.344, 22.105], [3.543, 0.228, 14.37], [0.358, 0.178, 16.294], [2.92, 9.283, 15.084], [9.941, 1.536, 16.672], [5.68, 2.523, 14.766], [9.936, 5.381, 15.334], [5.898, 6.367, 16.36], [8.229, 0.137, 18.086], [6.972, 5.299, 16.096], [10.406, 0.861, 14.409], [8.883, 4.668, 14.408], [0.255, 5.485, 16.804], [0.117, 4.078, 17.785], [4.36, 5.766, 15.931], [5.298, 0.191, 18.123], [9.022, 1.692, 18.256], [8.34, 8.304, 16.362], [7.317, 8.542, 14.979], [5.835, 7.432, 15.004], [9.601, 1.985, 15.176], [8.075, 3.034, 17.763], [2.882, 3.56, 17.986]]}, "structure_after_r2SCAN": {"cell_angstrom": [10.5, 10.5, 29.0], "elements": "O O O O Si O Si O O O O O Si O O Si Si Si O Si Si O O O Si O Si O O Si O O O Si O O O O O Si Si O O Si O O O O O Si Si O O O O O O Si Si O Si O O O Si Si O O Si O O Si O O Hf Hf O O O O O O O O O Hf Hf O Hf O Hf Hf Hf Hf O O Hf O Hf O O O O O O O O Hf Hf O Hf Hf Hf O O O Hf O O O O O O Hf O Hf O O O O O O Hf Hf O O O Hf O O O O Hf Hf O Be V O O O Be O O O Be V O O O V O V O Be O O", "tags": "1011000011011110101110010000111011011111000100010111010000001110010100101121121211222112121112222122121112122222112222212112111112122121111222121111111111111111111111", "positions_angstrom": [[3.106, 8.076, 10.642], [8.443, 6.073, 7.909], [6.106, 3.942, 11.791], [5.389, -0.071, 12.182], [9.724, 2.888, 8.39], [2.887, 0.908, 8.094], [4.263, 3.494, 7.062], [10.034, 6.24, 5.899], [0.805, 9.135, 10.192], [1.535, 9.784, 12.515], [4.219, 4.968, 6.395], [9.954, 6.404, 10.366], [3.443, 1.842, 9.326], [4.52, 5.775, 10.605], [0.933, 4.371, 11.725], [7.697, 0.242, 5.92], [0.607, 0.655, 12.846], [8.454, 5.959, 6.276], [7.26, 1.245, 11.092], [2.024, 3.131, 11.689], [4.72, 4.762, 11.855], [3.634, 6.554, 8.257], [2.22, 6.694, 6.093], [9.854, 0.745, 11.808], [1.938, 1.7, 7.008], [7.77, 4.581, 5.685], [6.352, 8.117, 6.179], [4.83, 7.526, 6.035], [7.765, 5.154, 10.341], [5.945, 0.38, 10.742], [8.737, 3.154, 11.734], [3.028, 2.708, 6.306], [8.906, 8.843, 9.115], [8.983, 5.562, 9.363], [8.655, 2.882, 7.203], [9.266, 1.835, 9.515], [4.779, 5.673, 13.173], [3.49, 3.719, 12.047], [2.231, 2.254, 10.33], [8.796, 1.712, 11.045], [7.491, 9.409, 8.563], [9.236, 10.458, 5.476], [0.541, 7.594, 7.994], [1.698, 8.55, 11.406], [6.641, 9.567, 5.447], [3.904, 3.24, 8.655], [10.012, 4.357, 9.025], [6.495, 9.711, 9.797], [6.643, 8.289, 7.762], [3.364, 6.625, 9.846], [7.684, 4.4, 11.805], [1.919, 5.239, 16.426], [7.672, 0.173, 7.554], [1.148, 7.152, 12.053], [0.144, 10.117, 7.761], [0.609, 8.67, 5.592], [5.844, 3.1, 6.891], [0.024, 8.908, 8.842], [0.727, 7.261, 6.393], [7.322, 1.73, 5.368], [0.824, 5.874, 11.069], [1.529, 2.003, 12.746], [1.982, 5.808, 9.956], [1.306, 0.767, 5.836], [0.179, 10.134, 6.131], [4.468, 6.539, 14.451], [0.671, 2.4, 7.809], [8.12, 5.107, 13.165], [3.73, 6.478, 6.66], [7.495, 7.1, 5.633], [4.723, 1.168, 10.026], [7.357, 3.101, 6.274], [7.653, 8.22, 19.164], [3.289, 7.594, 14.034], [7.493, 6.764, 23.081], [1.252, 3.435, 19.331], [10.338, 8.484, 19.824], [8.641, 1.515, 23.508], [8.093, 8.279, 13.467], [8.967, 3.266, 21.696], [0.242, 9.758, 17.641], [5.479, 6.709, 17.728], [3.391, 5.011, 23.506], [0.993, 3.262, 21.503], [0.954, 8.514, 23.461], [1.292, -0.266, 19.36], [6.863, 3.251, 15.993], [8.642, 8.513, 23.509], [6.589, 3.27, 19.378], [6.242, 3.267, 21.496], [5.36, 0.59, 14.004], [3.871, 1.558, 18.346], [1.272, 6.723, 19.446], [7.493, 3.265, 23.082], [3.397, 8.518, 23.505], [6.2, 8.516, 23.45], [4.833, 8.517, 21.975], [3.874, 8.686, 16.249], [10.084, 8.515, 21.986], [3.396, 1.515, 23.505], [2.787, -0.122, 17.95], [3.712, 3.265, 21.688], [7.624, 1.464, 19.665], [10.479, 6.689, 17.751], [2.399, 8.604, 19.741], [3.717, 6.765, 21.696], [1.307, 9.345, 15.476], [4.832, 1.517, 21.975], [7.496, -0.236, 23.082], [0.952, 1.516, 23.463], [10.084, 1.516, 21.988], [2.246, 3.263, 23.086], [6.644, 10.125, 19.394], [6.685, 10.024, 14.963], [8.965, 6.768, 21.69], [6.196, 5.016, 23.453], [2.246, 6.765, 23.086], [6.243, 6.763, 21.494], [0.995, 6.768, 21.502], [5.065, 4.941, 19.719], [3.716, -0.232, 21.689], [0.03, 5.05, 19.954], [5.068, 1.656, 19.902], [2.251, -0.236, 23.087], [2.452, 5.028, 19.493], [6.503, 6.526, 19.444], [8.609, 2.948, 14.887], [10.221, 1.509, 19.469], [2.263, 1.575, 19.68], [0.948, 5.019, 23.454], [5.455, 3.099, 17.64], [8.638, 5.018, 23.505], [4.83, 5.014, 21.977], [3.735, 5.11, 17.818], [6.2, 1.518, 23.449], [2.861, 6.916, 18.059], [7.634, 4.963, 19.322], [9.304, 8.392, 17.983], [5.199, 8.494, 19.862], [8.969, -0.235, 21.696], [0.995, -0.236, 21.506], [6.244, -0.236, 21.496], [3.889, 8.644, 18.298], [10.08, 5.018, 21.981], [3.524, 0.089, 14.478], [0.308, -0.081, 16.165], [2.874, 9.062, 14.985], [9.855, 1.252, 16.596], [5.677, 2.364, 14.675], [9.988, 5.153, 15.189], [5.892, 6.189, 16.273], [8.233, -0.182, 18.0], [6.97, 5.115, 16.05], [10.471, 0.735, 14.352], [8.869, 4.465, 14.329], [0.299, 5.196, 16.661], [0.114, 3.798, 17.633], [4.364, 5.617, 15.789], [5.309, -0.132, 17.998], [8.968, 1.398, 18.202], [8.448, 8.129, 16.166], [7.351, 8.399, 14.847], [5.88, 7.293, 14.959], [9.607, 1.797, 15.128], [8.033, 2.75, 17.668], [2.85, 3.228, 17.845]]}, "run_times": ["melt and quench of 2 cells with the learned potential PET-MAD, 64 runs (166 atoms): 1,975 to 5,824 s each on 4 vCPUs (AMD EPYC, Intel Xeon).", "r²SCAN relaxation, 127 runs (166 atoms): 112 to 1,187 s each on 16 vCPUs (AMD EPYC, Intel Xeon).", "HSE06 single point, 4 runs (166 atoms): 580 to 856 s each on 16 vCPUs (AMD EPYC, Intel Xeon)."]}